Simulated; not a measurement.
{"property": "formation energy and charge levels of a defect in a 2D semiconductor or insulator", "host": "monolayer WSe₂ (2H)", "formula": "WSe2", "defect": "Br on a site of Se beside a vacancy on a site of Se across the layer", "symbol": "Br_Se–v_Se(across)", "series": ["Atoms on a site of Se, beside a vacancy on a site of Se across the layer, in monolayer WSe₂, with what is put in changing", "Monolayers with Br on the site of an anion beside a vacancy on the site of an anion across the layer, with the host changing"], "method": "Plane-wave PAW DFT in our DFT code, on a free-standing monolayer that repeats only in its plane, with no symmetry and no vibrations. r²SCAN+rVV10 made 61 rough relaxations in a cell of 48 sites at one k-point, from different sites, remade bonds, random moves and net spins, and from the lowest neutral shapes among 120 relaxations in a learned potential. The search had no starts from the learned potential PET-MAD. In 3,051 other cases its starts gave a neutral form over 0.1 eV (4% of a typical gap) below the other first starts' in 1.0%, and such a form of another defect in 2.4%. That test covered only neutral states. r²SCAN+rVV10 relaxed the lowest few at each charge in the main cell of 108 sites at Γ, and HSE06, which has no dispersion here, relaxed the lowest few of those, and each charge's shape at the next. r²SCAN+rVV10 also tried HSE06's lowest. rev-vdW-DF2 relaxed only r²SCAN+rVV10's lowest, or failing that HSE06's. Each of these three functionals has its own lattice, which is held. Forces were brought under 0.025 eV/Å. The charges from −2 to +2 were tried. The screened hybrid is a single point on HSE06's structure. It is r²SCAN with a share of exact exchange that follows the sheet's calculated screening, from 6% at short range to 100% at long range. Spin–orbit coupling is only in the values that name it, which are single points with any moment along the normal. Each listed charge's lowest state in the main cell was tested by our DFT code's search for lower electronic states. A charged cell is corrected to a lone defect by our own form of the dielectric-slab correction (after Komsa and others, Phys. Rev. X 4, 031044), with r²SCAN+rVV10's static polarisabilities and the far atoms' potentials.", "lab_check_and_known_error": "This kind missed its lab check for levels, sites and ionisation energies, and passed it for the type of doping. The levels were measured by tunnelling in Mo and W dichalcogenides on substrates, while these sheets are free, and are themselves uncertain by 0.1 to 0.35 eV. With spin–orbit shifts added, HSE06's one-electron levels missed 21 measured depths by 0.30 eV on average (14% of the gap, against a mark of 10%), mostly by being shallower, and ordered 87% of clearly different pairs rightly. Its charge transition levels missed 12 by 0.29 eV (15%), the screened hybrid's by 0.27 (14%), and both ordered only 55% rightly. HSE06 had the measured type of doping in 24 of 26 cases, and the site, shape or spin in 10 of 14, some of them measured on thicker crystals, and two hosts' ionisation energies missed by 3% on average. Before doubtful measurements were set aside those were 25 of 29, 10 of 15 and, for three hosts, 6%. No formation energy was checked against a measurement. In r²SCAN+rVV10, and mostly in Mo and W dichalcogenides, a cell about twice as large moved formation energies and levels by 0.02 eV on average (under 1% of the mean energy or gap), though a shallow carrier's can move by 0.2. In that functional VASP repeated 49 formation energies to 0.02 eV on average (0.7% of their mean size), and 99 levels to under 0.01 eV (0.3% of the gap). In 59 cases from across this kind, a search with three times the starts found an HSE06 state that was over 0.1 eV lower (4% of a typical gap) at 10 of 195 charges, by up to 0.85 eV, though at none in a Mo or W dichalcogenide.", "definitions": "A defect counts as named while its guests stay near their sites and no other atom leaves its own by most of a bond. Other defects of the same atoms, such as swaps, weren't searched in full. Charge transition levels are thermodynamic, between the lowest shapes and spins found at each charge, and include the weakly screened energy of charging a sheet in vacuum. Of the band gaps, only the screened hybrid's and G₀W₀'s have that energy too, so a level just beyond another method's edge (a negative depth) can be inside a free sheet's gap. The screened hybrid's depths can be a few tenths of an eV too large, as its gap is mostly wider than G₀W₀'s and lacks spin–orbit coupling. A substrate or a dielectric would narrow the gap, and make donors and acceptors shallower. A carrier spreads over the cell if its mean weight on the outer half of the atoms is over 60% of that on all. A charge that is only such a carrier isn't counted, and a method that doesn't hold a charge has no value for its levels. A defect that is positive at mid-gap acts as a donor, and one that is negative as an acceptor, while a neutral one may still be a deep trap. There two charges are given where a level lies within 0.1 eV, and a neutral defect's spread carrier counts as given up. The screening length is 2π times the in-plane polarisability. One-electron levels are Kohn–Sham eigenvalues above that method's valence band, aligned by the far atoms with no charge correction. They're among the ten bands on either side of the last filled one, less those that spread over the cell. Without spin or spin–orbit coupling each holds two electrons. HSE06's solid reservoirs have r²SCAN+rVV10's cells, which are scaled to its own minimum unless they hold layers, chains or molecules. In a limit that is rich in one of the host's elements, the monolayer sets the other's, and no further compound is considered. A method in which the monolayer is unstable against its elements has no such limits. Heights count from the bent sheet, and nearest atoms are in Å from the defect's middle, with z along the normal. Moments are Hirshfeld's. A small v is a vacancy.", "notes": ["At the charge +2, r²SCAN+rVV10 didn't hold a further hole at the defect.", "In r²SCAN+rVV10 the level to the charge -2 lies well inside the conduction band, and isn't listed."], "host_values": {"lattice_constants_Å": {"HSE06": [3.287], "r²SCAN+rVV10": [3.299], "rev-vdW-DF2": [3.304]}, "bonds_in_HSE06_Å": {"W–Se": [2.52]}, "band_gap_eV": {"HSE06": 2.08, "screened hybrid": 2.58, "r²SCAN+rVV10": 1.7, "rev-vdW-DF2": 1.6, "r²SCAN+rVV10 with spin–orbit coupling": 1.41, "G₀W₀ from r²SCAN, on HSE06's structure": 2.35}, "valence_band_from_the_vacuum_eV": {"HSE06": -5.47, "screened hybrid": -5.77, "r²SCAN+rVV10": -5.34, "rev-vdW-DF2": -5.31, "r²SCAN+rVV10 with spin–orbit coupling": -5.09}, "static_screening_length_in_r²SCAN+rVV10_Å": 44.1, "formation_energy_eV_per_formula_unit": {"HSE06": -1.94, "r²SCAN+rVV10": -1.62, "rev-vdW-DF2": -1.48}}, "formation_energy_when_neutral_eV": {"from solid Br (Cmce) and solid Se (P3_121)": {"HSE06": 4.17, "r²SCAN+rVV10": 4.08, "rev-vdW-DF2": 3.88}, "on the two limits": "They are lower bounds, since a guest's own compounds with the host's elements may form first, which can raise them by several eV.", "W-rich, with Br from solid Br (Cmce)": {"HSE06": 2.23, "r²SCAN+rVV10": 2.46, "rev-vdW-DF2": 2.4}, "Se-rich, with Br from solid Br (Cmce)": {"HSE06": 4.17, "r²SCAN+rVV10": 4.08, "rev-vdW-DF2": 3.88}}, "energy_to_part_it_into_its_two_neutral_defects_eV": {"HSE06": 0.68, "r²SCAN+rVV10": 0.65, "rev-vdW-DF2": 0.6}, "charge_with_the_Fermi_level_at_mid_gap": {"HSE06": "0", "screened hybrid": "0", "r²SCAN+rVV10": "0", "rev-vdW-DF2": "0"}, "charges_stable_within_the_gap": {"HSE06": [1, 0, -1], "screened hybrid": [1, 0, -1]}, "charge_transition_levels": [{"transition": "(+1/0)", "from_the_vacuum_eV": {"HSE06": -4.73, "screened hybrid": -4.76, "r²SCAN+rVV10": -4.76, "rev-vdW-DF2": -4.76, "r²SCAN+rVV10 with spin–orbit coupling": -4.75}, "above_the_valence_band_eV": {"HSE06": 0.74, "screened hybrid": 1.0, "r²SCAN+rVV10": 0.58, "rev-vdW-DF2": 0.55, "r²SCAN+rVV10 with spin–orbit coupling": 0.34}, "below_the_conduction_band_eV": {"HSE06": 1.34, "screened hybrid": 1.57, "r²SCAN+rVV10": 1.12, "rev-vdW-DF2": 1.04, "r²SCAN+rVV10 with spin–orbit coupling": 1.07}}, {"transition": "(0/-1)", "from_the_vacuum_eV": {"HSE06": -3.72, "screened hybrid": -3.75, "r²SCAN+rVV10": -3.8, "rev-vdW-DF2": -3.92, "r²SCAN+rVV10 with spin–orbit coupling": -3.79}, "above_the_valence_band_eV": {"HSE06": 1.76, "screened hybrid": 2.02, "r²SCAN+rVV10": 1.55, "rev-vdW-DF2": 1.4, "r²SCAN+rVV10 with spin–orbit coupling": 1.3}, "below_the_conduction_band_eV": {"HSE06": 0.32, "screened hybrid": 0.56, "r²SCAN+rVV10": 0.15, "rev-vdW-DF2": 0.2, "r²SCAN+rVV10 with spin–orbit coupling": 0.12}}], "agreement_of_the_methods": "HSE06, r²SCAN+rVV10 and rev-vdW-DF2 agree on the sign of the formation energy from the elements, and span 0.29 eV, or 7% of the largest. HSE06, screened hybrid, r²SCAN+rVV10 and rev-vdW-DF2 agree on its charge at mid-gap. From the vacuum, the 4 functionals' (+1/0) levels span 0.03 eV, or 1% of HSE06's gap. From the vacuum, the 4 functionals' (0/-1) levels span 0.20 eV, or 10% of HSE06's gap.", "states": [{"charge": 1, "method": "HSE06", "net_spin_μB": 0, "structure": "One Br lies 0.26 Å outwards from a site of Se, with 3 W at 2.56 Å. A site of Se is empty, and around it W–W is 3.06 Å, against 3.29 Å in the perfect sheet. The two sites are 3.32 Å apart, one above the other.", "Bader_charges_e": ["Br -0.42"], "one_electron_levels_in_the_gap_eV": {"HSE06": ["1.44 (×2): empty, 69% on W, 30% on Se"], "r²SCAN+rVV10 with spin–orbit coupling": ["0.73 (×2): empty", "0.93 (×2): empty"]}, "charge_correction_eV": 0.75, "nearest_atoms": ["Br 0.00 0.00 2.00", "W 1.53 0.88 0.15", "W 0.00 -1.77 0.15", "W -1.53 0.88 0.15", "Se 1.57 -2.74 -1.56", "Se 1.59 2.73 -1.56", "Se -3.15 0.01 -1.56", "Se -1.59 2.73 -1.56", "Se 3.15 0.01 -1.56", "Se -1.57 -2.74 -1.56", "Se 1.67 2.83 1.74", "Se -3.28 0.03 1.74", "Se 1.62 -2.86 1.74", "Se -1.62 -2.86 1.74", "Se -1.67 2.83 1.74", "Se 3.29 0.03 1.74"]}, {"charge": 0, "method": "HSE06", "net_spin_μB": 1, "structure": "One Br lies 0.25 Å outwards from a site of Se, with 3 W at 2.56 Å. A site of Se is empty, and around it W–W is 2.93, 3.15 and 3.17 Å, against 3.29 Å in the perfect sheet. The two sites are 3.32 Å apart, one above the other. Of the host's atoms, these have drawn together: W–W from 3.29 to 2.93 Å.", "largest_moments_μB": ["W 0.56", "W 0.17", "W 0.10"], "Bader_charges_e": ["Br -0.45"], "one_electron_levels_in_the_gap_eV": {"HSE06": ["0.72: up, filled, 69% on W, 30% on Se", "1.83: up, empty, 72% on W, 27% on Se", "1.75: down, empty, 67% on W, 31% on Se", "1.95: down, empty, 71% on W, 27% on Se"], "r²SCAN+rVV10 with spin–orbit coupling": ["0.55: filled", "1.06: empty", "1.22: empty", "1.34: empty"]}, "nearest_atoms": ["Br -0.01 0.01 2.00", "W 1.56 0.79 0.14", "W 0.11 -1.76 0.15", "W -1.58 0.92 0.20", "Se -1.52 -2.72 -1.55", "Se 1.59 2.69 -1.55", "Se 3.18 -0.03 -1.58", "Se -3.15 0.02 -1.55", "Se 1.62 -2.75 -1.58", "Se -1.59 2.73 -1.55", "Se 1.67 2.80 1.72", "Se -1.59 -2.85 1.72", "Se 3.31 0.01 1.75", "Se 1.65 -2.87 1.76", "Se -3.31 0.00 1.77", "Se -1.66 2.87 1.77"]}, {"charge": -1, "method": "HSE06", "net_spin_μB": 0, "structure": "One Br lies 0.28 Å outwards from a site of Se, with 3 W at 2.56 and 2.58 (×2) Å. A site of Se is empty, and around it W–W is 2.78 and 3.20 (×2) Å, against 3.29 Å in the perfect sheet. The two sites are 3.32 Å apart, one above the other. Of the host's atoms, these have drawn together: W–W from 3.29 to 2.78 Å.", "Bader_charges_e": ["Br -0.47"], "one_electron_levels_in_the_gap_eV": {"HSE06": ["1.05: filled, 69% on W, 30% on Se"], "r²SCAN+rVV10 with spin–orbit coupling": ["0.80 (×2): filled"]}, "charge_correction_eV": 0.74, "nearest_atoms": ["Br -0.02 0.01 2.03", "W 1.60 0.68 0.14", "W 0.21 -1.73 0.14", "W -1.59 0.92 0.22", "Se 1.57 2.65 -1.52", "Se -1.50 -2.69 -1.52", "Se -3.15 0.03 -1.54", "Se -1.60 2.71 -1.55", "Se 3.21 -0.06 -1.60", "Se 1.66 -2.75 -1.60", "Se 1.66 2.76 1.70", "Se -1.56 -2.82 1.70", "Se -3.32 0.01 1.78", "Se -1.67 2.87 1.78", "Se 3.34 -0.02 1.77", "Se 1.69 -2.88 1.77"], "next_states_found": [{"higher_by_eV": {"HSE06": 0.07}, "net_spin_μB": 2, "structure": "One Br lies 0.23 Å outwards from a site of Se, with 3 W at 2.57 Å. A site of Se is empty, and around it W–W is 3.14 Å, against 3.29 Å in the perfect sheet. The two sites are 3.32 Å apart, one above the other."}]}], "run_times": ["r²SCAN+rVV10 single point in our DFT code (48 atoms): 18 s on 4 vCPUs (AMD EPYC).", "r²SCAN+rVV10 rough relaxations of the search, up to eight in turn, in our DFT code, 15 runs (47 atoms): 52 to 5,452 s each on 4 vCPUs (AMD EPYC 9755).", "relaxations with a learned potential, and not DFT (47 atoms): 2 s on one shared H100.", "r²SCAN+rVV10 single point in our DFT code, 5 runs (107 to 108 atoms): 36 to 167 s each on 16 vCPUs (AMD EPYC, AMD EPYC 9755, Intel Xeon 6975P-C).", "r²SCAN+rVV10 relaxation in our DFT code, 8 runs (107 atoms): 125 to 471 s each on 16 vCPUs (AMD EPYC 9755).", "HSE06 single point in our DFT code (108 atoms): 14 s on one H200.", "HSE06 relaxation in our DFT code, 6 runs (107 atoms): 16 to 27 s each on one H100.", "HSE06 search for a lower electronic state in our DFT code, 4 runs (107 atoms): 43 to 68 s each on one H100.", "r²SCAN+rVV10 search for a lower electronic state in our DFT code, 3 runs (107 atoms): 622 to 841 s each on 16 vCPUs (AMD EPYC 9755).", "screened hybrid single point in our DFT code (108 atoms): 24 s on one H100.", "screened hybrid single point with a search for a lower electronic state in our DFT code, 3 runs (107 atoms): 48 to 126 s each on one H100.", "rev-vdW-DF2 single point in our DFT code (108 atoms): 27 s on 16 vCPUs (AMD EPYC).", "rev-vdW-DF2 relaxation with a search for a lower electronic state in our DFT code, 3 runs (107 atoms): 101 to 400 s each on 16 vCPUs (AMD EPYC 9755, Intel Xeon Platinum 8488C).", "r²SCAN+rVV10 spin–orbit single point in our DFT code (108 atoms): 14 s on one H100.", "r²SCAN+rVV10 spin–orbit single point with a search for a lower electronic state in our DFT code, 3 runs (107 atoms): 23 to 50 s each on one H100."]}